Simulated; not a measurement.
{"material": "Au(001) on ZrO₂(110) (polar orthorhombic hafnia structure)", "family": "metal films on oxides and halides", "design": {"metal": "Au(001)", "substrate": "o-ZrO2(110)"}, "interface": "Au(001) on ZrO₂(110) (polar orthorhombic hafnia structure)", "metal_structure": "fcc", "model": "A clean film on a clean face, at 0 K. It is strained to a common cell with at least six of its atoms to a layer, and never to a smaller one or a multiple of that, even where the two lattices match, so it usually meets the face at many different sites. The work of adhesion is the work to part them, or twice the metal's surface energy if that is less. The contact angle follows from it by the Young–Dupré equation.", "method": "r²SCAN+rVV10 with PAW at 450 eV, in the DFT code. The learned potential PET-MAD searched for the face's reconstruction and the film's placing, and DFT relaxed the lowest that it found, with the ceramic's lower half held and the film's outer layers rigid. There is no dipole correction. Each material's crystal and surface energy, and an insulator's band edges, were calculated once beforehand, and aren't among this design's timed runs.", "check_against_measurements": {"summary": "The work of adhesion was compared with published wetting, mostly read at second hand (Harding 1970, Ogino 1973, Li 1992, Gladkikh 2015, and others). Nearly all is of liquid drops, whose works were divided by 0.78, the median ratio of the liquids' measured tensions to the calculated surface energies. On 46 pairs, changes were 0.73 J/m² off, against 0.84 for predicting none, but changes of substrate alone were no better than predicting none, and Fe, Co and Ni on silica came out about 1 J/m² too low. So the least change is supported only for a change of metal. A single contact angle, fitted to all pairs, does better, at 0.60. Pairs that reacted in the laboratory were left out, though some are allowed here, such as Ti on MgO. The angle was not scored, and the height and the barrier are unchecked. Three pairs that were found later, on Y₂O₃ and BaTiO₃, were missed by 0.4 to 0.6 J/m², and leave those figures nearly as they are. Only 16 of the listed crystals were compared, so the rest are unchecked, as are films of Sb, Bi and compounds.", "properties": {"work of adhesion": {"bar": "missed, with an error in a change of 0.73 J/m² where at most 0.45 was allowed, and 73% of signs right where 80% were needed", "least_change_taken_as_resolved": "0.8 J/m²"}}, "failed": {"a work of adhesion's change between two substrates": "an error in a change of 0.68 J/m², against a bar of 0.45 and 0.60 for predicting no change"}}, "work_of_adhesion_J_per_m2": 1.07, "work_to_part_J_per_m2": 1.07, "work_to_part_before_sides_relax_J_per_m2": 1.23, "work_to_part_by_PET_MAD_J_per_m2": 0.59, "given_back_as_sides_relax_J_per_m2": {"film": 0.03, "ceramic": 0.12}, "contact_angle_degrees": 103, "metal_surface_energy_J_per_m2": 1.39, "ceramic_surface_energy_mean_of_both_faces_J_per_m2": 1.87, "first_layer_above_highest_ceramic_atom_angstrom": 2.32, "first_layer_to_nearest_ceramic_atom": {"Au–O": {"least_angstrom": 2.28, "mean_angstrom": 2.79, "film_atoms": 9, "film_atoms_near_the_least": 4, "near_means_within_angstrom": 0.35}, "Au–Zr": {"least_angstrom": 2.88, "mean_angstrom": 3.24, "film_atoms": 9, "film_atoms_near_the_least": 5, "near_means_within_angstrom": 0.35}}, "in_the_top_angstrom_of_a_cell_of_the_bare_face": "4 O and 2 Zr", "area_angstrom2": 74.3, "film_principal_strains": [0.0244, -0.0411], "angle_as_laid_between_film_shortest_in_plane_bond_and_face_shortest_repeat_degrees": 35.7, "k_mesh": [3, 3, 1], "electron_barrier_with_HSE06_edges_eV": 2.8, "ceramic_HSE06_gap_on_its_mesh_eV": 5.52, "barrier_range_over_the_middle_atoms_eV": 0.27, "barrier_definition": "The bulk's HSE06 conduction edge, lined up on the electrostatic potential at the slab's middle atoms, less the slab's r²SCAN+rVV10 Fermi level. The range is the span of those atoms' line-ups. That span is between single sites of a thin, relaxed slab, and isn't the mean's error. In 173 test designs the innermost atoms alone moved the mean by at most about 0.25 eV.", "bulk_HSE06_and_r2SCAN_edges_seconds_on_16_CPUs": 137, "crystals": ["ZrO₂ is indexed in Pca21, with a = 5.271 Å, b = 5.061 Å, c = 5.084 Å, as DFT relaxed it. It started from the Materials Project's entry mp-556605, which PET-MAD relaxed first."], "structure_relaxed_by_PET_MAD": {"cell_angstrom": [[-7.308, 5.084, 0.0], [-7.308, -5.084, 0.0], [0.0, 0.0, 29.14]], "elements": ["O", "O", "O", "O", "O", "O", "Zr", "Zr", "Zr", "Zr", "O", "O", "O", "O", "Zr", "Zr", "Zr", "Zr", "O", "O", "O", "O", "O", "O", "O", "O", "O", "O", "O", "O", "Zr", "Zr", "Zr", "Zr", "O", "O", "O", "O", "Zr", "Zr", "Zr", "Zr", "O", "O", "O", "O", "O", "O", "O", "O", "O", "O", "O", "O", "Zr", "Zr", "Zr", "Zr", "O", "O", "O", "O", "Zr", "Zr", "Zr", "Zr", "O", "O", "O", "O", "O", "O", "Au", "Au", "Au", "Au", "Au", "Au", "Au", "Au", "Au", "Au", "Au", "Au", "Au", "Au", "Au", "Au", "Au", "Au", "Au", "Au", "Au", "Au", "Au", "Au", "Au", "Au", "Au", "Au", "Au", "Au", "Au", "Au", "Au", "Au", "Au", "Au"], "positions_angstrom": [[-2.486, 1.207, 5.5], [-9.794, 1.207, 5.5], [-6.895, 3.432, 5.522], [-6.895, -1.652, 5.522], [-9.684, -1.245, 5.686], [-2.376, -1.245, 5.686], [-4.077, 0.016, 5.941], [-11.385, 0.016, 5.941], [-0.707, -0.075, 5.969], [-8.015, -0.075, 5.969], [-5.995, 0.846, 6.035], [-13.302, 0.846, 6.035], [-11.787, -1.805, 6.818], [-4.48, -1.805, 6.818], [-9.81, -2.55, 7.251], [-9.81, 2.534, 7.251], [-6.332, 2.565, 7.267], [-6.332, -2.519, 7.267], [-8.114, -3.813, 7.598], [-8.114, 1.271, 7.598], [-3.681, 0.742, 7.717], [-10.989, 0.742, 7.717], [-8.056, -1.252, 7.718], [-8.056, 3.832, 7.718], [-5.965, 1.264, 9.092], [-5.965, -3.821, 9.092], [-10.411, -1.83, 9.13], [-3.103, -1.83, 9.13], [-5.863, 3.813, 9.201], [-5.863, -1.271, 9.201], [-0.378, 0.022, 9.422], [-7.686, 0.022, 9.422], [-4.197, -0.018, 9.591], [-11.505, -0.018, 9.591], [-2.206, 0.711, 10.001], [-9.514, 0.711, 10.001], [-7.995, -1.825, 10.478], [-8.0, 3.266, 10.49], [-6.023, 2.534, 10.895], [-6.025, -2.55, 10.897], [-9.83, -2.535, 11.041], [-9.832, 2.55, 11.052], [-4.365, 1.261, 11.26], [-11.668, 1.262, 11.258], [-7.118, 0.725, 11.339], [-7.11, -4.36, 11.334], [-11.551, -1.283, 11.364], [-4.238, -1.28, 11.377], [-2.207, 1.269, 12.743], [-9.523, 1.275, 12.771], [-6.525, 3.28, 12.781], [-6.524, -1.801, 12.784], [-9.384, -1.286, 12.841], [-2.091, -1.294, 12.878], [-3.888, -0.009, 13.162], [-11.204, -0.016, 13.134], [-0.4, -0.036, 13.171], [-7.702, -0.029, 13.176], [-5.7, 0.71, 13.692], [-13.005, 0.72, 13.68], [-11.509, -1.796, 14.286], [-4.204, -1.785, 14.353], [-9.518, -2.6, 14.514], [-9.524, 2.471, 14.557], [-6.128, 2.51, 14.626], [-6.126, -2.579, 14.628], [-7.845, -3.796, 14.691], [-7.838, 1.29, 14.717], [-3.23, 0.774, 14.989], [-10.559, 0.723, 14.998], [-7.781, -1.34, 14.96], [-7.776, 3.754, 14.963], [-14.911, -0.536, 17.34], [-17.409, 1.136, 17.287], [-19.025, -1.143, 17.368], [-20.567, -3.404, 17.406], [-19.808, 2.873, 17.345], [-21.365, 0.608, 17.424], [-23.033, -1.646, 17.363], [-16.594, -2.764, 17.512], [-25.456, 0.014, 17.156], [-12.859, -0.266, 19.457], [-15.362, 1.437, 19.4], [-16.977, -0.775, 19.475], [-18.577, -3.092, 19.51], [-17.755, 3.173, 19.364], [-19.365, 0.891, 19.48], [-21.022, -1.385, 19.493], [-21.825, 2.591, 19.498], [-23.45, 0.307, 19.471], [-14.918, -0.526, 21.59], [-17.354, 1.169, 21.59], [-18.978, -1.09, 21.59], [-20.602, -3.35, 21.59], [-19.79, 2.864, 21.59], [-21.414, 0.604, 21.59], [-23.038, -1.655, 21.59], [-16.542, -2.785, 21.59], [-25.474, 0.039, 21.59], [-12.888, -0.243, 23.64], [-15.324, 1.452, 23.64], [-16.948, -0.808, 23.64], [-18.572, -3.068, 23.64], [-17.76, 3.146, 23.64], [-19.384, 0.887, 23.64], [-21.008, -1.373, 23.64], [-21.82, 2.582, 23.64], [-23.444, 0.322, 23.64]]}, "structure_relaxed_by_DFT": {"cell_angstrom": [[-7.308, 5.084, 0.0], [-7.308, -5.084, 0.0], [0.0, 0.0, 29.14]], "elements": ["O", "O", "O", "O", "O", "O", "Zr", "Zr", "Zr", "Zr", "O", "O", "O", "O", "Zr", "Zr", "Zr", "Zr", "O", "O", "O", "O", "O", "O", "O", "O", "O", "O", "O", "O", "Zr", "Zr", "Zr", "Zr", "O", "O", "O", "O", "Zr", "Zr", "Zr", "Zr", "O", "O", "O", "O", "O", "O", "O", "O", "O", "O", "O", "O", "Zr", "Zr", "Zr", "Zr", "O", "O", "O", "O", "Zr", "Zr", "Zr", "Zr", "O", "O", "O", "O", "O", "O", "Au", "Au", "Au", "Au", "Au", "Au", "Au", "Au", "Au", "Au", "Au", "Au", "Au", "Au", "Au", "Au", "Au", "Au", "Au", "Au", "Au", "Au", "Au", "Au", "Au", "Au", "Au", "Au", "Au", "Au", "Au", "Au", "Au", "Au", "Au", "Au"], "positions_angstrom": [[-2.486, 1.207, 5.5], [-9.794, 1.207, 5.5], [-6.895, 3.432, 5.522], [-6.895, -1.652, 5.522], [-9.684, -1.245, 5.686], [-2.376, -1.245, 5.686], [-4.077, 0.016, 5.941], [-11.385, 0.016, 5.941], [-0.707, -0.075, 5.969], [-8.015, -0.075, 5.969], [-5.995, 0.846, 6.035], [-13.302, 0.846, 6.035], [-11.787, -1.805, 6.818], [-4.48, -1.805, 6.818], [-9.81, -2.55, 7.251], [-9.81, 2.534, 7.251], [-6.332, 2.565, 7.267], [-6.332, -2.519, 7.267], [-8.114, -3.813, 7.598], [-8.114, 1.271, 7.598], [-3.681, 0.742, 7.717], [-10.989, 0.742, 7.717], [-8.056, -1.252, 7.718], [-8.056, 3.832, 7.718], [-5.965, 1.264, 9.092], [-5.965, -3.821, 9.092], [-10.411, -1.83, 9.13], [-3.103, -1.83, 9.13], [-5.863, 3.813, 9.201], [-5.863, -1.271, 9.201], [-0.378, 0.022, 9.422], [-7.686, 0.022, 9.422], [-4.197, -0.018, 9.591], [-11.505, -0.018, 9.591], [-2.206, 0.711, 10.001], [-9.514, 0.711, 10.001], [-7.994, -1.831, 10.466], [-7.999, 3.263, 10.48], [-6.023, 2.533, 10.888], [-6.025, -2.548, 10.89], [-9.828, -2.533, 11.035], [-9.828, 2.551, 11.048], [-4.37, 1.262, 11.255], [-11.67, 1.264, 11.255], [-7.118, 0.723, 11.335], [-7.109, -4.358, 11.328], [-11.551, -1.284, 11.358], [-4.235, -1.281, 11.371], [-2.209, 1.262, 12.721], [-9.511, 1.269, 12.754], [-6.522, 3.278, 12.768], [-6.518, -1.798, 12.773], [-9.372, -1.29, 12.821], [-2.08, -1.3, 12.863], [-3.888, -0.016, 13.146], [-11.2, -0.02, 13.122], [-0.398, -0.036, 13.161], [-7.699, -0.025, 13.178], [-5.699, 0.705, 13.693], [-13.004, 0.709, 13.678], [-11.499, -1.804, 14.266], [-4.196, -1.791, 14.332], [-9.518, -2.605, 14.484], [-9.523, 2.468, 14.539], [-6.117, 2.512, 14.603], [-6.12, -2.588, 14.604], [-7.842, -3.795, 14.674], [-7.832, 1.289, 14.724], [-3.216, 0.761, 14.96], [-10.547, 0.717, 14.96], [-7.783, -1.344, 14.957], [-7.767, 3.76, 14.96], [-14.919, -0.522, 17.242], [-17.446, 1.146, 17.216], [-19.047, -1.144, 17.264], [-20.579, -3.4, 17.361], [-19.8, 2.891, 17.302], [-21.372, 0.635, 17.321], [-23.063, -1.617, 17.264], [-16.601, -2.748, 17.435], [-25.494, 0.048, 17.11], [-12.87, -0.263, 19.372], [-15.367, 1.447, 19.303], [-16.988, -0.762, 19.358], [-18.579, -3.079, 19.423], [-17.739, 3.158, 19.279], [-19.381, 0.882, 19.38], [-21.034, -1.368, 19.378], [-21.834, 2.591, 19.399], [-23.452, 0.312, 19.355], [-14.923, -0.528, 21.454], [-17.358, 1.167, 21.454], [-18.982, -1.093, 21.454], [-20.606, -3.352, 21.454], [-19.794, 2.862, 21.454], [-21.418, 0.602, 21.454], [-23.042, -1.658, 21.454], [-16.546, -2.788, 21.454], [-25.478, 0.037, 21.454], [-12.893, -0.245, 23.504], [-15.328, 1.449, 23.504], [-16.952, -0.81, 23.504], [-18.576, -3.07, 23.504], [-17.764, 3.144, 23.504], [-19.388, 0.884, 23.504], [-21.012, -1.375, 23.504], [-21.824, 2.579, 23.504], [-23.448, 0.32, 23.504]]}, "run_times": ["search of a film's placings with PET-MAD (108 atoms): 62 s on 16 vCPUs (AMD EPYC).", "r²SCAN+rVV10 relaxation of a slab, 5 runs (36 to 108 atoms): 53 to 324 s each on 16 vCPUs (AMD EPYC).", "r²SCAN+rVV10 levels of a slab (108 atoms): 89 s on 16 vCPUs (AMD EPYC)."]}